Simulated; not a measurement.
{"formula": "Ag3Sc(AsO4)2", "space_group": "C2/m", "property": "Seebeck coefficient against doping and temperature", "of": {"carriers": "holes"}, "method": {"name": "Boltzmann equation at a constant relaxation time, on HSE06's bands with spin–orbit coupling, as our own script fitted them to its levels and r²SCAN's", "program": "The DFT code and BoltzTraP2 26.3.1", "known_error": "In our only tests with gaps over 1 eV in r²SCAN, on three oxides and TiCoSb, whose gaps reach 2.2 eV, it fell short of all 14 measured coefficients, typically by a third."}, "notes": ["BoltzTraP2 interpolated the bands from 243 k-points that symmetry leaves distinct, and misses further points near the edges by about 1 meV.", "Each mass is that of one parabolic band with as many holes and the same conductivity or Seebeck coefficient.", "The values without an axis are for grains of all orientations side by side. In so low a symmetry the axes are the conductivity's principal ones, which are found anew at each doping and temperature.", "While one sign of carrier conducts, the coefficient depends on how the relaxation time changes with energy, and not on its length. The second set of values has scattering in proportion to the density of states, which in doped crystals missed measurements by more, nearly always falling short, and sometimes had the wrong sign.", "The highest power factor is sought among the dopings of 10¹⁷ to 10²¹ per cm³ that give the coefficient the carriers' own sign, and leave the Fermi level within 0.5 eV of the gap.", "Doping only moves the Fermi level in the static crystal's bands, which is crude at 10²¹ per cm³. Phonon drag and polarons are left out, and whether the crystal can be so doped or so heated isn't calculated.", "The remaining notes are on the crystal's structure and ground state.", "r²SCAN puts Cu's and Ag's filled d levels too high, so such a compound's gap is typically 0.8 to 1.5 eV too narrow, and can close."], "caution": "Some of these results are doubtful; see the notes after them.", "structure": {"cell": {"a": 9.068, "b": 5.736, "c": 7.207, "beta": 94.28}, "sites": [["Ag", "2a", 0, 0, 0], ["Ag", "4i", 0.3265, 0, 0.8006], ["Sc", "2c", 0, 0, 0.5], ["As", "4i", 0.3407, 0, 0.2904], ["O", "4i", 0.2281, 0, 0.4659], ["O", "4i", 0.2403, 0, 0.0852], ["O", "8j", 0.0442, 0.2647, 0.7003]], "relaxed_in": "r²SCAN", "starting_structure": "a calculated one, made by putting other elements into a structure from the Materials Project or the Crystallography Open Database and relaxing it with the learned potential PET-OMat"}, "values": {"net_doping_per_cm3": [1e+18, 1e+19, 1e+20, 1e+21], "seebeck_coefficient_microvolt_per_K": {"300 K": [757, 559, 360, 161], "600 K": [789, 591, 392, 189], "900 K": [799, 600, 402, 197]}, "seebeck_coefficient_with_scattering_by_density_of_states_microvolt_per_K": {"300 K": [734, 536, 339, 149], "600 K": [790, 592, 393, 194], "900 K": [810, 612, 413, 212]}, "seebeck_coefficient_by_axis_microvolt_per_K": {"best conducting": {"300 K": [763, 564, 366, 165], "600 K": [791, 593, 394, 190], "900 K": [799, 601, 402, 197]}, "second": {"300 K": [746, 548, 349, 153], "600 K": [788, 590, 391, 190], "900 K": [802, 603, 404, 202]}, "third": {"300 K": [736, 537, 339, 141], "600 K": [775, 577, 378, 176], "900 K": [791, 593, 394, 191]}}, "conductivity_over_relaxation_time_1e18_per_ohm_m_s": {"300 K": [0.0052, 0.052, 0.52, 4.8], "600 K": [0.0037, 0.037, 0.37, 3.4], "900 K": [0.0028, 0.028, 0.28, 2.6]}, "conductivity_over_relaxation_time_by_axis_1e18_per_ohm_m_s": {"best conducting": {"300 K": [0.012, 0.12, 1.2, 11], "600 K": [0.0086, 0.086, 0.86, 8.0], "900 K": [0.0065, 0.065, 0.65, 6.0]}, "second": {"300 K": [0.0025, 0.024, 0.24, 2.1], "600 K": [0.0017, 0.017, 0.17, 1.5], "900 K": [0.0013, 0.013, 0.13, 1.2]}, "third": {"300 K": [0.0015, 0.015, 0.15, 1.2], "600 K": [0.00092, 0.0092, 0.091, 0.81], "900 K": [0.00066, 0.0066, 0.065, 0.59]}}, "fermi_level_below_the_valence_band_top_eV": {"300 K": [-0.17, -0.11, -0.05, 0.02], "600 K": [-0.39, -0.27, -0.15, -0.03], "900 K": [-0.62, -0.45, -0.27, -0.08]}, "conductivity_mass_in_electron_masses": {"300 K": [5.4, 5.4, 5.4, 5.8], "600 K": [7.5, 7.6, 7.6, 8.2], "900 K": [10, 10, 10, 11]}, "seebeck_mass_in_electron_masses": {"300 K": [7.7, 7.7, 7.6, 6.8], "600 K": [4.9, 4.9, 4.9, 4.4], "900 K": [3.5, 3.5, 3.5, 3.1]}, "highest_power_factor_over_relaxation_time_1e10_W_per_m_K2_s": {"300 K": 13, "600 K": 12, "900 K": 10}, "doping_at_that_power_factor_per_cm3": {"300 K": 8e+20, "600 K": 9e+20, "900 K": 1e+21}, "seebeck_coefficient_at_that_power_factor_microvolt_per_K": {"300 K": 184, "600 K": 196, "900 K": 201}, "gap_of_these_bands_eV": 2.61}, "ground_state": {"method": "r²SCAN", "program": "dft", "energy_above_hull_meV_per_atom": 17, "magnetic_order": "none"}, "notes_on_the_results": {"notes": ["The holes are so heavy that they may hop rather than move in bands, which the calculation assumes.", "The bands are r²SCAN's, corrected by a fit to HSE06's own levels at 38 k-points. Near the edges the fit misses a point that is left out of it by about 2 meV, on average.", "The bands have a gap of 2.61 eV, against a gap of 1.41 eV in r²SCAN with spin–orbit coupling.", "Within 0.3 eV of their top, the valence bands have maxima at the zone-boundary point k = (0.5, 0.5, −0.5) (2 valleys). Here k is in the reciprocal axes of the conventional cell. Valleys with a barrier of under 15 meV between them count as one."]}, "run_times": {"this_property": ["r²SCAN+SOC single point with band energies, 7 runs (14 atoms, 48 k-points): from 7 s (bands at 8 k-points) to 28 s (bands at 84 k-points) on 16 vCPUs, summing to 1.9 min.", "Gaussian-process model of a hybrid's correction to the bands, 3 runs: 1 to 2 s each on 4 vCPUs, summing to 5 s.", "HSE06+SOC single point with band energies, 2 runs (14 atoms, 18 k-points, light settings): 51 s (bands at 12 k-points) and 2.8 min (bands at 18 k-points) on 16 vCPUs.", "BoltzTraP2, band interpolation and Boltzmann transport (14 atoms, 8 bands, 243 irreducible k-points): 6 s on 4 vCPUs (AMD EPYC).", "BoltzTraP2, band interpolation and search for valleys (14 atoms, 8 bands, 243 irreducible k-points): 3 s on 4 vCPUs (AMD EPYC).", "Together these used 90 vCPU-minutes."]}}